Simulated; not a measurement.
{"formula": "Rb3Au3Sb2", "space_group": "R-3m", "property": "band gap under pressure", "method": {"name": "r²SCAN+rVV10, from cells of slightly less and more volume with the shape and atoms relaxed, at 0 K", "program": "dft", "known_error": "In our tests of r²SCAN on nine mostly stiff crystals without moments, the gap's dE/d ln V was on average 1.0 eV from the measured one and its dE/dP 7 meV per GPa, though a soft crystal's error per GPa can be many times that."}, "notes": ["The slopes leave out spin–orbit coupling, which can change them.", "The remaining notes are on the crystal's structure and ground state.", "The gap in r²SCAN+rVV10 is typically 20 to 30% too narrow, by our tests."], "caution": "Some of these results are doubtful; see the notes after them.", "values": {"gap_slope_with_pressure_meV_per_GPa": -84.7, "gap_slope_with_log_volume_eV": 1.86, "least_direct_gap_slope_with_log_volume_eV": -0.11, "hydrostatic_bulk_modulus_GPa": 22.0}, "structure": {"cell": {"a": 6.406, "c": 21.78}, "sites": [["Rb", "3a", 0, 0, 0], ["Rb", "6c", 0, 0, 0.4198], ["Au", "9d", 0.5, 0, 0.5], ["Sb", "6c", 0, 0, 0.255]], "relaxed_in": "r²SCAN+rVV10", "starting_structure": "a measured one from the Crystallography Open Database"}, "ground_state": {"method": "r²SCAN+rVV10", "program": "dft", "energy_above_hull_meV_per_atom": 0, "band_gap_eV": 1.28, "band_gap_with_spin_orbit_eV": 1.19, "magnetic_order": "none"}, "notes_on_the_results": {"notes": ["With 2% less and more volume (steps of 0.02 in ln V), and the shape and atoms relaxed, the pressure changes by +0.46 and −0.41 GPa, which is a bulk modulus of 22.0 GPa. Each 1% of volume changes a by 0.41% and c by 0.18%.", "The r²SCAN+rVV10 gap changes by −38 meV when squeezed and by +36 meV when stretched, so dE/d ln V is 1.86 eV and dE/dP is −84.7 meV per GPa.", "The least direct gap changes by +2 meV when squeezed and by −3 meV when stretched, so its dE/d ln V is −0.11 eV and its dE/dP is 5.0 meV per GPa.", "A slope of under 1 eV in the volume is within the method's error, so even its sign is unsure."]}, "run_times": {"this_property": ["r²SCAN+rVV10 relaxation in a fixed cell, 5 runs (8 atoms, 196 k-points): from 9 s (1 step) to 16 s (3 steps) on 16 vCPUs (AMD EPYC), summing to 60 s.", "r²SCAN+rVV10 single point with band energies, 3 runs (8 atoms, 50 k-points, bands at 28 k-points): 12 s each on 4 vCPUs (AMD EPYC), summing to 36 s.", "Together these used 18 vCPU-minutes."]}}